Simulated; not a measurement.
{"formula": "BiZn2VO6", "space_group": "P-1", "property": "electric field gradients and quadrupole couplings", "method": {"name": "r²SCAN", "program": "dft", "known_error": "In our tests on 74 crystals, 83 quadrupole couplings of various elements lay typically 10% from the measured ones, and within 25% four times in five, though small ones can be far off."}, "notes": ["The gradients are for atoms at rest. Vzz is the tensor's principal value of largest size. A coupling is the size of eQVzz/h, for the isotope's tabulated quadrupole moment Q (Stone, IAEA, INDC(NDS)-0833, 2021, and for Bi arXiv:2503.19488). A site's number counts its element's sites in the structure's order. The gradients are calculated with harder PAW data than usual, which can change the gradients at elements other than Bi by about a tenth.", "Spin–orbit coupling is left out, which can move the gradients at and beside Bi. In our tests it moved some heavy elements' by next to nothing, and Bi's in Bi₂Se₃ by over half."], "caution": "Some of these results are doubtful; see the notes after them.", "values": {"sites": {"Bi": {"Vzz_1e21_V_per_m2": -54.4, "asymmetry": 0.72, "Vzz_axis": "at 30° to its shortest bond (to O)", "isotope": "209Bi", "quadrupole_coupling_size_MHz": 555, "highest_NQR_line_MHz": 88.5}, "Zn1": {"Vzz_1e21_V_per_m2": -8.48, "asymmetry": 0.26, "isotope": "67Zn", "quadrupole_coupling_size_MHz": 25.0, "highest_NQR_line_MHz": 7.41}, "Zn2": {"Vzz_1e21_V_per_m2": -8.04, "asymmetry": 0.63, "isotope": "67Zn", "quadrupole_coupling_size_MHz": 23.7, "highest_NQR_line_MHz": 6.68}, "V": {"Vzz_1e21_V_per_m2": -1.15, "asymmetry": 0.94, "isotope": "51V", "quadrupole_coupling_size_MHz": 1.45, "highest_NQR_line_MHz": 0.281}, "O1": {"Vzz_1e21_V_per_m2": 2.44, "asymmetry": 0.5, "isotope": "17O", "quadrupole_coupling_size_MHz": 1.51, "highest_NQR_line_MHz": 0.433}, "O2": {"Vzz_1e21_V_per_m2": -7.61, "asymmetry": 0.17, "isotope": "17O", "quadrupole_coupling_size_MHz": 4.71, "highest_NQR_line_MHz": 1.41}, "O3": {"Vzz_1e21_V_per_m2": 2.49, "asymmetry": 0.8, "isotope": "17O", "quadrupole_coupling_size_MHz": 1.54, "highest_NQR_line_MHz": 0.422}, "O4": {"Vzz_1e21_V_per_m2": 2.12, "asymmetry": 0.15, "isotope": "17O", "quadrupole_coupling_size_MHz": 1.31, "highest_NQR_line_MHz": 0.392}, "O5": {"Vzz_1e21_V_per_m2": -3.05, "asymmetry": 0.16, "isotope": "17O", "quadrupole_coupling_size_MHz": 1.89, "highest_NQR_line_MHz": 0.564}, "O6": {"Vzz_1e21_V_per_m2": 3.44, "asymmetry": 0.81, "isotope": "17O", "quadrupole_coupling_size_MHz": 2.13, "highest_NQR_line_MHz": 0.581}}}, "structure": {"cell": {"a": 5.724, "b": 6.865, "c": 6.896, "alpha": 80.29, "beta": 79.1, "gamma": 80.54}, "sites": [["Bi", "2i", 0.2159, 0.2963, 0.2145], ["Zn", "2i", 0.276, 0.9084, 0.5886], ["Zn", "2i", 0.2795, 0.3879, 0.6714], ["V", "2i", 0.2281, 0.8051, 0.1152], ["O", "2i", 0.0094, 0.3131, 0.8938], ["O", "2i", 0.1348, 0.6606, 0.6209], ["O", "2i", 0.1393, 0.9849, 0.2791], ["O", "2i", 0.337, 0.9056, 0.8825], ["O", "2i", 0.3584, 0.1905, 0.4938], ["O", "2i", 0.4444, 0.622, 0.1948]], "relaxed_in": "r²SCAN", "starting_structure": "a calculated one from the Materials Project"}, "ground_state": {"method": "r²SCAN", "program": "dft", "energy_above_hull_meV_per_atom": 3, "magnetic_order": "none"}, "notes_on_the_results": {"notes": ["By Löwdin's projections, Bi's p orbital along the axis of Vzz holds 0.62 electrons, and the two across it 0.51 each on average. These counts move charge from anions to cations, so they compare only between sites with like neighbours, and to about 0.03 electron. So small an imbalance says little about the gradient.", "Where the asymmetry is near 1, Vzz's sign and axis say little.", "The remaining notes are on the crystal's structure and ground state.", "Without spin–orbit coupling, a wide gap in r²SCAN of an oxide of Bi is typically within about 10% of the measured edge of absorption."]}, "run_times": {"this_property": ["r²SCAN single point with electric field gradients (20 atoms, 168 k-points, 800 eV cutoff): 33 s on 16 vCPUs (AMD EPYC).", "r²SCAN single point (20 atoms, 168 k-points): 41 s on 16 vCPUs (AMD EPYC).", "Together these used 20 vCPU-minutes."]}}